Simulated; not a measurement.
{"formula": "Ba2Cu3", "space_group": "R-3m", "property": "relaxed structure and formation energy", "method": {"name": "r²SCAN", "program": "dft", "known_error": "On alloys and other crystals with few anions or none in our tests, it missed measured formation enthalpies by 0.05 eV per atom and volumes by 1.5% on average. Its competing phases and elements may have used any of our builds. Put on one zero, their energies agreed within 0.13 meV per atom in nine of ten, but about one magnetic run in fifty ended in another state."}, "notes": ["A learned potential took the relaxation's first steps, and DFT finished it. No distortion of lower symmetry was looked for, except any that an order of spins or orbitals brings, so the crystal may be unstable against one.", "The hull is built from a list of measured and predicted phases of these elements, in the same method. Most of those were relaxed by a learned potential and then loosely by DFT, which in a few left the potential's cell as it was.", "In our tests the cohesive energies of 22 transition metals missed by 0.4 eV per atom on average, and a compound carries its elements' errors in proportion.", "The states at the Fermi level are averaged over about 0.1 eV.", "A label such as Cu1 counts that element's sites, in the structure's order.", "The formation energy is relative to bcc Ba and fcc Cu.", "Our list of phases has no other structure of this formula, so none was compared."], "values": {"formation_energy_eV_per_atom": 0.081, "energy_above_hull_meV_per_atom": 116, "cohesive_energy_eV_per_atom": 3.07, "band_gap_eV": 0.0, "states_at_fermi_level_per_eV_per_atom": 0.52, "unenhanced_sommerfeld_coefficient_mJ_per_K2_per_mol_of_atoms": 1.23, "density_g_per_cm3": 5.38, "volume_Å3_per_atom": 28.71, "magnetic_order": "none", "dimensions_of_bonding": 3, "is_polar": false, "nearest_neighbours_Å": {"Cu–Cu": 2.57, "Ba–Cu": 3.28}, "neighbours": {"Ba": "9 Cu (3 at 3.28 and 6 at 3.35 Å)", "Cu1": "6 Ba at 3.28 Å [octahedron, angles 85 to 95°]", "Cu2": "3 Cu at 2.57 Å and 6 Ba at 3.35 Å"}, "lowest_mixture_of_other_formulas": [{"formula": "BaCu", "space_group": "P6_3/mmc", "share_of_atoms": 0.6, "formation_energy_eV_per_atom": -0.039, "structure_is_from": "the Materials Project"}, {"formula": "BaCu3", "space_group": "R-3m", "share_of_atoms": 0.4, "formation_energy_eV_per_atom": -0.028, "structure_is_from": "Alexandria"}], "energy_above_that_mixture_meV_per_atom": 116}, "structure": {"cell": {"a": 4.447, "c": 25.15}, "sites": [["Ba", "6c", 0, 0, 0.4146], ["Cu", "3a", 0, 0, 0], ["Cu", "6c", 0, 0, 0.1666]], "relaxed_in": "r²SCAN", "before_relaxation": {"source": "a calculated one from the Alexandria database", "space_group": "R-3m", "cell": {"a": 4.528, "c": 24.892}, "sites": [["Ba", "6c", 0, 0, 0.4146], ["Cu", "3a", 0, 0, 0], ["Cu", "6c", 0, 0, 0.1662]]}}, "notes_on_the_results": {"notes": ["No lower state came from starting with parallel spins. The first, coarse run had moments, which died in the relaxation."]}, "run_times": {"relaxation_and_ground_state": ["The learned potential PET-MAD, first guess at the structure, which DFT may not use (5 atoms): 10 s on 4 vCPUs (Intel Xeon).", "r²SCAN single point, 5 runs (5 atoms): from 6 s (256 k-points, light settings) to 11 s (722 k-points) on 4 vCPUs (AMD EPYC), summing to 42 s.", "r²SCAN relaxation, 2 runs (5 atoms, 338 k-points, spin-polarised, 4 steps): 8 to 14 s each on 16 vCPUs (AMD EPYC).", "r²SCAN single point with band energies (5 atoms, 392 k-points, bands at 180 k-points): 19 s on 4 vCPUs (AMD EPYC).", "Together these used 11 vCPU-minutes."]}}